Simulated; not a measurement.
{"film": "amorphous In–Ga oxide (In:Ga = 2:1)", "defect": "one H in an oxygen vacancy", "series": "Single H atoms in oxygen vacancies in amorphous In–Ga oxide (In:Ga = 2:1), from site to site", "method": "Plane-wave PAW DFT in our DFT code, at the one k-point (¼, ¼, ¼) and at the film's own fixed lattice. r²SCAN found the structures, with the middle of a smooth cutoff at 330 eV in the searches and then at 540 eV. HSE06, DD-PBE0 and HISS are single points at those structures, at 510 eV. DD-PBE0 has 1/ε∞ = 0.259 of exact exchange, by the film's calculated ε∞, and HISS is a double range-separated hybrid. An even number of electrons was relaxed without spin, and then tested for a lower magnetic state in r²SCAN, but in the hybrids only at saddles with a narrow gap. \"HSE06, relaxed\" is no single point, but has each structure converged again in HSE06. At each charge DFT relaxed starting structures about the site, and for a full shell that stayed there a learned potential proposed more. The lowest form at the site was taken, which needn't be the lowest in the cell. Where hops were searched, it then settled, step by step, into any lower minimum that it reaches with its electrons kept, either over less than 0.2 eV or, if that minimum is no hop away, by a way no higher than its lowest hop. Values are for the settled form unless they say otherwise. Only forms with the H on metal were searched, and a hydroxyl beside trapped electrons may lie lower. Further electrons count as the defect's if a metal within 4.2 Å of the H has a good share of them, so their trap may be a new bond beside it. Some starts at −1 moved metals or an O by 1 to 3 Å to make room for one, and how fast such a form arises is unknown. The learned potential followed up only the first round of those starts, and only where that gave a new or lower form. A formation energy has the Fermi level at the conduction edge, counts O from ½O₂ and H from ½H₂ at rest, and has Kumagai and Oba's correction for a charge's images. A level (q/q′) is the Fermi level at which those charges tie. Levels are counted from the same method's conduction edge in the perfect cell, with its atoms at rest, so a negative one is in the gap and a positive one in the band. That edge is at Γ, from a 2×2×2 mesh. Electrons that spread over more than a quarter of the atoms are the band's, and give no value. Atoms' shares and charges, lengths and harmonic wavenumbers are r²SCAN's. A free energy adds the ideal gas and three modes for each atom that comes or goes, and no other change in the film's vibrations or edges. To see whether the glass itself had relaxed, each full shell's form was undone, with any missing O put back in the best of up to 25 holes. A form one hop away wasn't, and may include such a gain. It's the end of one of the lowest few hops, and others may end lower. In, Ga and Zn count as bonded to O within 2.65, 2.35 and 2.5 Å, and to H within 2.45, 2.2 and 2.25. A bond to O is broken or made if it passes that by 0.15 Å on both sides. Coordinates are in Å from the O, the vacant site, the H or the middle of two H.", "film's_making": "The film is modelled by 8 cubic, periodic and stoichiometric cells of 180 atoms, with no surface and no hydrogen of their own. A learned potential cooled each from a melt, at 10 K/ps from 1,900 to 700 K, at no pressure. r²SCAN relaxed the cells to zero pressure, though a cube keeps a shear stress of about 1 GPa, and aged them: it put a vacancy (neutral, and +2) or a proton at each O, or a hydride beside each metal atom, relaxed, undid that and relaxed again, and kept any form that was over 0.04 eV lower with no O–O or metal–metal bond. A wider search can still find lower ones. A sputtered or ALD film isn't made so, and its structure may differ.", "known_errors": "At 34 sites r²SCAN's search was repeated with twice the effort and another seed. Of their 60 forms, 49 kept their energy within 0.05 eV. Seven came out lower, by up to 0.4 eV (about 30% of r²SCAN's gap), and four higher, by up to 0.75. Forms in five compositions were relaxed again in cells eight times as large, in r²SCAN at the lower cutoff and with no new search. Some bare vacancies then gave their electrons to the band, and fell by 0.4 to 1.5 eV (30% of r²SCAN's gap or more), so the small cell can hold forms that a film wouldn't. They were all three neutral ones whose filled level lay within 0.3 eV of the conduction edge, three of 13 from there to 0.7, and seven of nine at +1 within 0.6, but none of 13 deeper forms. With electrons kept at the defect, 39 levels moved by 0.05 eV (root mean square; 4% of that gap), and 81 formation energies by 0.06, but 20 others, in which more than five atoms move over 0.5 Å, by 0.18 (15%). At the same structures, 16 r²SCAN levels differed in VASP by 0.04 eV, and 40 formation energies by 0.07 (root mean squares; 3 and 5% of the gap). From each method's conduction edge, 29 levels lay on average 0.57 eV higher in r²SCAN than in the RPA with G₀W₀'s edge, and 0.40 higher in HSE06 (19 and 14% of G₀W₀'s gap). DD-PBE0's and HISS's differed from the RPA's by 2 and 5% of it (root mean squares), though their gaps are 17% wider. Those tests were made before starts that rearrange the film were added at −1. With about twice the starts, that form's energy then stayed within 0.05 eV at 11 of 16 sites, fell at two, by up to 0.7 eV (about half of r²SCAN's gap), and rose at three, by up to 0.5. In cells eight times as large, 20 forms with two electrons trapped beside one H were relaxed again too. Five of the nine whose filled level lay over r²SCAN's conduction edge or within 0.3 eV of it gave them to the band, but none of 11 deeper ones. With their electrons kept, their levels moved by 0.05 eV (root mean square; 3% of r²SCAN's gap). ", "lab_check": "We found no measured thermodynamic level or formation energy of this defect in an amorphous film, so those and their trends with composition are unchecked. In crystalline ZnO, r²SCAN makes H on an O site a shallow donor, as is observed. Five of hydrogen's harmonic wavenumbers in crystalline ZnO and In₂O₃ were 5.3% from measured ones in r²SCAN (root mean square, with the stretches' anharmonicity taken out), which just misses our bar of 5%. This defect's two were 8% low and 5% high. HSE06's gap of amorphous InGaZnO₄ is 21% under measured ones, and DD-PBE0's and HISS's are 8 to 9% over.", "cell": {"atoms": "In48 Ga24 O108", "side_Å": 13.15, "film's_density_g/cm³": 6.44}, "site": "cell 2, site 110 (In2Ga), an O that was chosen at random, apart from its cell's others", "that_O_in_the_perfect_film": {"its_metals_(and_how_many_O_each_has)": "Ga at 1.81 Å (4 O), In at 2.10 Å (6 O), In at 2.20 Å (6 O)", "Bader_charge_e": -1.31, "electron's_potential_energy_over_the_mean_at_O_eV": 0.4, "atoms_within_3.5_Å_xyz": "O 0.00 0.00 0.00; Ga 0.42 1.66 -0.59; In -0.27 -0.80 1.92; In 1.42 -1.14 -1.22; O 1.91 1.13 -1.62; O 0.49 -2.75 -0.32; O -2.71 0.72 -0.69; O 0.13 -0.56 -2.83; O 0.13 2.75 0.90; In -1.89 -0.35 -2.42; O -1.77 -2.20 1.32; O -2.12 0.49 2.25; O 1.66 -1.79 1.99; O 0.32 1.12 3.02; Ga -1.14 2.11 2.23; O -0.35 2.79 -1.86; O -2.38 -2.02 -1.31; In -3.22 -0.89 0.55"}, "cell's_gap_eV": {"r²SCAN": 1.54, "HSE06": 2.53, "DD-PBE0": 3.31, "HISS": 3.49, "HSE06, relaxed": 2.58}, "calculated_static_permittivity_in_the_correction": 14.8, "charges": [{"charge": "+1", "starting_structures": "28", "hydrogen_is": "H on metal", "hydrogen": [{"nearest_O_Å": 2.643, "its_metals": "In at 1.82 Å (6 O), In at 2.22 Å (5 O)", "Bader_charge_e": -0.45}], "from_the_chosen_site_Å": 0.39, "film's_change": {"furthest_move": "O by 0.99 Å", "move_over_0.5_Å": "1 O, 1 Ga and 1 In", "bonds_broken": "3 In–O", "bonds_made": "2 In–O and 1 Ga–O"}, "atoms_within_3.5_Å_xyz": "H 0.00 0.00 0.00; In -0.44 -0.93 1.51; In 1.21 -1.16 -1.45; O 0.19 -2.60 -0.41; O 1.82 1.01 -1.75; Ga 0.81 2.38 -1.04; O -0.22 2.73 0.42; O 0.12 1.11 2.62; O 1.54 -1.90 1.75; O -0.08 -0.49 -2.99; O -2.31 0.41 1.93; O -2.82 0.63 -0.97; Ga -1.36 2.04 1.83; O -2.06 -2.27 1.03; O 3.03 0.76 1.07; O 3.13 -1.30 -0.60", "H's_wavenumbers_cm⁻¹": [1439, 850, 583], "formation_energy_eV": {"r²SCAN": 2.59, "HSE06": 2.55, "DD-PBE0": 2.9, "HISS": 3.18, "HSE06, relaxed": 2.6}, "of_which_the_images'_correction_in_r²SCAN_eV": 0.06, "to_add_for_a_free_energy_eV": {"for its O, against 0.2 bar of O₂": {"100 °C": -0.39}, "for its H, against 0.05 bar of H₂": {"100 °C": 0.29}, "note": "Those two gases can't be in equilibrium together. In H₂, water sets a far lower potential for O, which wasn't calculated."}}, {"charge": "0", "starting_structures": "11, of which 10 gave electrons to the conduction band", "hydrogen_is": "H on metal", "hydrogen": [{"nearest_O_Å": 2.518, "its_metals": "Ga at 1.90 Å (4 O), In at 1.91 Å (6 O)", "Bader_charge_e": -0.49}], "trapped_electrons": {"of_the_highest_filled_level": "In with 5 O has 28% (and gains 0.41 e), Ga with 4 O has 7% (and gains 0.15 e)", "closest_of_those_metals": "In–Ga at 3.52 Å, against 3.51 in the perfect film"}, "from_the_chosen_site_Å": 0.32, "film's_change": {"furthest_move": "O by 2.81 Å", "move_over_0.5_Å": "5 O, 1 In and 1 Ga", "bonds_broken": "4 In–O and 3 Ga–O", "bonds_made": "5 In–O and 3 Ga–O"}, "trapped_electrons'_Kohn–Sham_level_eV": {"r²SCAN": -0.17, "HSE06": -0.59, "DD-PBE0": -1.3, "HISS": -1.09, "HSE06, relaxed": -0.62}, "formation_energy_eV": {"r²SCAN": 5.33, "HSE06": 5.25, "DD-PBE0": 5.28, "HISS": 5.71, "HSE06, relaxed": 5.26}}, {"charge": "−1", "starting_structures": "116, of which 83 gave electrons to the conduction band and 4 trapped their charge elsewhere in the film", "hydrogen_is": "H on metal", "hydrogen": [{"nearest_O_Å": 2.689, "its_metals": "In at 1.80 Å (5 O)", "Bader_charge_e": -0.46}], "trapped_electrons": {"of_the_highest_filled_level": "Ga with 3 O has 18% (and gains 0.53 e), In with 5 O has 17% (and gains 0.55 e)", "closest_of_those_metals": "Ga–In at 2.67 Å, against 3.42 in the perfect film"}, "from_the_chosen_site_Å": 0.26, "film's_change": {"furthest_move": "O by 1.34 Å", "move_over_0.5_Å": "1 O and 1 Ga", "bonds_broken": "1 In–O", "bonds_made": "2 In–O and 1 Ga–O"}, "atoms_within_3.5_Å_xyz": "H 0.00 0.00 0.00; In -0.27 -0.84 1.57; Ga 0.45 2.14 -1.27; In 1.47 -1.28 -1.64; O 0.43 -2.61 -0.47; O 1.77 0.90 -1.82; O -0.14 2.66 0.43; O 0.29 1.13 2.71; O -2.16 0.45 2.00; O -2.83 0.64 -0.87; O 1.70 -1.83 1.77; O -1.83 -2.24 1.05; Ga -1.21 2.08 1.94; O -0.78 1.55 -2.57; In -1.89 -0.28 -2.65; O 3.07 0.83 1.06; O 0.14 -0.99 -3.29; In -3.31 -0.96 0.34", "H's_wavenumbers_cm⁻¹": [1481, 739, 588], "trapped_electrons'_Kohn–Sham_level_eV": {"r²SCAN": -0.11, "HSE06": -0.62, "DD-PBE0": -1.33, "HISS": -1.11, "HSE06, relaxed": -0.81}, "formation_energy_eV": {"r²SCAN": 4.88, "HSE06": 4.53, "DD-PBE0": 4.22, "HISS": 4.56, "HSE06, relaxed": 4.47}, "of_which_the_images'_correction_in_r²SCAN_eV": 0.08, "to_add_for_a_free_energy_eV": {"for its O, against 0.2 bar of O₂": {"100 °C": -0.39}, "for its H, against 0.05 bar of H₂": {"100 °C": 0.29}, "note": "Those two gases can't be in equilibrium together. In H₂, water sets a far lower potential for O, which wasn't calculated."}}], "level_(+1/−1)_from_the_conduction_edge_eV": {"r²SCAN": 1.14, "HSE06": 0.99, "DD-PBE0": 0.66, "HISS": 0.69, "HSE06, relaxed": 0.93}, "stable_charge_at_the_conduction_edge,_before_any_hop": {"r²SCAN": "+1", "HSE06": "+1", "DD-PBE0": "+1", "HISS": "+1", "HSE06, relaxed": "+1"}, "those_methods_agree_on_it": true, "formation_energy_of_this_site's_vacancy_with_no_H,_before_any_settling_elsewhere,_by_charge_eV": {"+2": {"r²SCAN": 2.12, "HSE06": 2.21, "DD-PBE0": 2.91, "HISS": 3.28, "HSE06, relaxed": 2.29}, "0": {"r²SCAN": 3.79, "HSE06": 3.6, "DD-PBE0": 3.64, "HISS": 4.15, "HSE06, relaxed": 3.61}}, "energy_of_filling_it_from_H₂,_for_each_H,_with_electrons_at_the_conduction_edge_eV": {"from charge 0 to +1": {"r²SCAN": -1.19, "HSE06": -1.05, "DD-PBE0": -0.74, "HISS": -0.97, "HSE06, relaxed": -1.01}, "from charge +2 to +1": {"r²SCAN": 0.47, "HSE06": 0.34, "DD-PBE0": -0.01, "HISS": -0.1, "HSE06, relaxed": 0.31}}, "notes": ["At charge +1, the film doesn't go back once the defect is undone, but in r²SCAN stays 0.33 eV over where it began.", "At charge 0, in r²SCAN and HSE06, the highest filled level lies over the conduction edge or within 0.6 eV of it, so in a larger cell the band may take its electrons.", "At charge −1, in r²SCAN, the highest filled level lies over the conduction edge or within 0.3 eV of it, so in a larger cell the band may take its electrons.", "At charge −1, the search's lowest form didn't keep its electrons at the full cutoff, so this is the next that did, which lay 0.03 eV higher in the search.", "At charge −1, a start whose charge was trapped further off, and so doesn't count as this defect's, lay 0.3 eV lower in the search."], "note_on_the_runs": "A run of rough relaxations has up to four, with the time of all and the steps of the longest.", "run_times": ["rough r²SCAN relaxations of a search, in our DFT code, 6 runs (180 atoms): 46 to 331 s each on 8 vCPUs (AMD EPYC, Intel Xeon).", "relaxations with a learned potential, and not DFT, 2 runs (180 atoms): 4 to 9 s each on one shared H100.", "rough r²SCAN relaxations of a search, in our DFT code, 58 runs (180 atoms): 84 to 3,328 s each on 4 vCPUs (AMD EPYC, AMD EPYC 9755, Intel Xeon).", "r²SCAN relaxation and single point, in our DFT code, 8 runs (180 atoms): 275 to 693 s each on 8 vCPUs (AMD EPYC, AMD EPYC 9755, Intel Xeon).", "single points in HSE06, DD-PBE0, HISS, with the search for lower states, in our DFT code, 5 runs (180 atoms): 40 to 105 s each on one H100.", "HSE06 relaxation and single point, in our DFT code, 5 runs (180 atoms): 24 to 47 s each on one H100.", "r²SCAN force constants by finite differences, in our DFT code, 3 runs (180 atoms): 269 to 455 s each on 8 vCPUs (AMD EPYC, AMD EPYC 9755, Intel Xeon).", "the molecule O₂ in each method, in our DFT code (2 atoms): 82 s on one H200.", "the molecule H₂ in each method, in our DFT code (2 atoms): 61 s on one H200.", "single points in HSE06, DD-PBE0, HISS, with the search for lower states, in our DFT code (180 atoms): 37 s on one H200.", "HSE06 relaxation and single point, in our DFT code (180 atoms): 24 s on one H200.", "single points in r²SCAN, HSE06, DD-PBE0, HISS, with the search for lower states, in our DFT code (180 atoms): 130 s on one H200.", "single points in HSE06, with the search for lower states, in our DFT code (180 atoms): 37 s on one H200."]}